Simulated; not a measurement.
{"formula": "Y2Ag3ScS6", "space_group": "C2/m", "property": "infrared spectrum", "method": {"name": "r²SCAN, from the harmonic vibrations at Γ and the Born charges", "program": "dft", "known_error": "In our tests of r²SCAN on 200 measured infrared and Raman lines of 41 crystals, half of the frequencies were within 1.6% and nine in ten within 7%, soft ones worst, but no intensity was compared with a measurement."}, "notes": ["By symmetry, the optical modes are 10Ag + 5Bg, seen in Raman spectra alone; and 6Au + 12Bu, seen in infrared spectra alone.", "Only a few kinds of bond are examined in naming a mode's motion, so it may also stretch others.", "The lines are at their harmonic, transverse frequencies, and a negative one is imaginary. Stability away from Γ wasn't calculated. Intensities are areas, averaged over directions and for a mole of the formula as it's written. A relative one has the largest as 100, and is null where symmetry forbids the line. Brackets give the direction of the field that is absorbed. Only the main shares of the kinetic energy are given.", "The remaining notes are on the crystal's structure and ground state.", "r²SCAN puts Cu's and Ag's filled d levels too high, so such a compound's gap is typically 0.6 to 1.1 eV too narrow, and can close."], "caution": "Some of these results are doubtful; see the notes after them.", "structure": {"cell": {"a": 15.655, "b": 3.93, "c": 8.898, "beta": 104.52}, "sites": [["Ag", "2a", 0, 0, 0], ["Ag", "4i", 0.332, 0, 0.706], ["Y", "4i", 0.3379, 0, 0.1757], ["Sc", "2c", 0, 0, 0.5], ["S", "4i", 0.1584, 0, 0.0422], ["S", "4i", 0.1689, 0, 0.6191], ["S", "4i", 0.4871, 0, 0.6903]], "relaxed_in": "r²SCAN", "starting_structure": "a calculated one from the Alexandria database"}, "values": {"infrared_active_lines": 18, "strongest_line_cm-1": null, "as_calculated_for_the_unstable_structure": {"strongest_line_cm-1": 186, "its_intensity_km_per_mol": 1325, "total_intensity_km_per_mol": 5595, "highest_polar_longitudinal_frequency_cm-1": 365, "lines": [{"frequency_cm-1": -34, "symmetry": "Bu (⊥ b)", "relative_intensity": 10, "raman_active": false, "kinetic_energy": "Ag 62%, S 22%"}, {"frequency_cm-1": -28, "symmetry": "Au (∥ b)", "relative_intensity": 4, "raman_active": false, "kinetic_energy": "Ag 57%, S 22%, Y 17%"}, {"frequency_cm-1": -9, "symmetry": "Bg", "relative_intensity": null, "raman_active": true, "kinetic_energy": "Ag 100%"}, {"frequency_cm-1": -9, "symmetry": "Au (∥ b)", "relative_intensity": 0, "raman_active": false, "kinetic_energy": "Ag 99%"}, {"frequency_cm-1": -6, "symmetry": "Bu (⊥ b)", "relative_intensity": 1, "raman_active": false, "kinetic_energy": "Ag 93%"}, {"frequency_cm-1": 20, "symmetry": "Ag", "relative_intensity": null, "raman_active": true, "kinetic_energy": "Ag 96%"}, {"frequency_cm-1": 63, "symmetry": "Ag", "relative_intensity": null, "raman_active": true, "kinetic_energy": "Y 51%, Ag 27%, S 22%"}, {"frequency_cm-1": 66, "symmetry": "Bu (⊥ b)", "relative_intensity": 0, "raman_active": false, "kinetic_energy": "Ag 45%, S 26%, Sc 15%"}, {"frequency_cm-1": 81, "symmetry": "Bg", "relative_intensity": null, "raman_active": true, "kinetic_energy": "Y 72%, S 28%"}, {"frequency_cm-1": 100, "symmetry": "Au (∥ b)", "relative_intensity": 0, "raman_active": false, "kinetic_energy": "S 42%, Sc 36%, Y 22%"}, {"frequency_cm-1": 109, "symmetry": "Ag", "relative_intensity": null, "raman_active": true, "kinetic_energy": "Ag 55%, Y 23%, S 22%"}, {"frequency_cm-1": 125, "symmetry": "Bu (⊥ b)", "relative_intensity": 2, "raman_active": false, "kinetic_energy": "Ag 41%, S 28%, Y 21%"}, {"frequency_cm-1": 150, "symmetry": "Ag", "relative_intensity": null, "raman_active": true, "kinetic_energy": "Y 72%, S 17%"}, {"frequency_cm-1": 152, "symmetry": "Bu (⊥ b)", "relative_intensity": 44, "raman_active": false, "kinetic_energy": "Y 46%, Ag 27%, S 20%"}, {"frequency_cm-1": 178, "symmetry": "Bu (⊥ b)", "relative_intensity": 2, "raman_active": false, "kinetic_energy": "Sc 58%, S 26%"}, {"frequency_cm-1": 183, "symmetry": "Bg", "relative_intensity": null, "raman_active": true, "kinetic_energy": "S 100%"}, {"frequency_cm-1": 186, "symmetry": "Au (∥ b)", "relative_intensity": 100, "raman_active": false, "kinetic_energy": "S 67%, Y 21%"}, {"frequency_cm-1": 189, "symmetry": "Bg", "relative_intensity": null, "raman_active": true, "kinetic_energy": "S 91%"}, {"frequency_cm-1": 203, "symmetry": "Au (∥ b)", "relative_intensity": 22, "raman_active": false, "kinetic_energy": "S 57%, Sc 41%"}, {"frequency_cm-1": 214, "symmetry": "Bu (⊥ b)", "relative_intensity": 98, "raman_active": false, "kinetic_energy": "S 53%, Sc 22%, Y 16%"}, {"frequency_cm-1": 217, "symmetry": "Ag", "relative_intensity": null, "raman_active": true, "kinetic_energy": "S 95%"}, {"frequency_cm-1": 219, "symmetry": "Au (∥ b)", "relative_intensity": 27, "raman_active": false, "kinetic_energy": "S 86%"}, {"frequency_cm-1": 222, "symmetry": "Bg", "relative_intensity": null, "raman_active": true, "kinetic_energy": "S 81%, Y 19%"}, {"frequency_cm-1": 227, "symmetry": "Ag", "relative_intensity": null, "raman_active": true, "kinetic_energy": "S 81%, Y 19%"}, {"frequency_cm-1": 249, "symmetry": "Bu (⊥ b)", "relative_intensity": 8, "raman_active": false, "kinetic_energy": "S 78%"}, {"frequency_cm-1": 269, "symmetry": "Ag", "relative_intensity": null, "raman_active": true, "kinetic_energy": "S 80%, Y 16%"}, {"frequency_cm-1": 275, "symmetry": "Bu (⊥ b)", "relative_intensity": 5, "raman_active": false, "kinetic_energy": "S 57%, Sc 36%"}, {"frequency_cm-1": 302, "symmetry": "Bu (⊥ b)", "relative_intensity": 81, "raman_active": false, "kinetic_energy": "S 69%, Sc 15%", "motion": "stretches Ag–S"}, {"frequency_cm-1": 305, "symmetry": "Ag", "relative_intensity": null, "raman_active": true, "kinetic_energy": "S 88%", "motion": "stretches Ag–S"}, {"frequency_cm-1": 312, "symmetry": "Ag", "relative_intensity": null, "raman_active": true, "kinetic_energy": "S 99%", "motion": "stretches Ag–S"}, {"frequency_cm-1": 317, "symmetry": "Bu (⊥ b)", "relative_intensity": 14, "raman_active": false, "kinetic_energy": "S 79%", "motion": "stretches Ag–S"}, {"frequency_cm-1": 325, "symmetry": "Ag", "relative_intensity": null, "raman_active": true, "kinetic_energy": "S 96%", "motion": "stretches Ag–S"}, {"frequency_cm-1": 329, "symmetry": "Bu (⊥ b)", "relative_intensity": 3, "raman_active": false, "kinetic_energy": "S 86%", "motion": "stretches Ag–S"}]}}, "ground_state": {"method": "r²SCAN", "program": "dft", "energy_above_hull_meV_per_atom": 38, "magnetic_order": "none"}, "notes_on_the_results": {"notes": ["The second strongest line, at 214 cm⁻¹, is 98% as strong as the strongest, so a small error could make them change places. No line or strength counts as a value, since the structure is unstable.", "The Born charges, as means over directions and each element's atoms, are 1.07 for Ag, 3.83 for Y, 3.97 for Sc and −2.47 for S. A line's dipole needn't follow from the mean Born charges, since their principal values run from 0.77 to 1.39 for Ag, from 2.94 to 4.42 for Y, from 2.79 to 4.65 for Sc and from −3.04 to −1.86 for S.", "An imaginary frequency means that in r²SCAN the crystal would distort along that vibration. Moving the atoms along the vibration at 34i cm⁻¹ would lower the space group to Cm.", "The remaining notes are on the crystal's structure and ground state.", "The crystal's relaxation moved far from the starting structure."]}, "run_times": {"this_property": ["r²SCAN DFPT Γ-point phonons, permittivity and Born charges with their ground state (12 atoms, 60 k-points, further k-points of its own for the field's response): 44 s on 16 vCPUs (AMD EPYC).", "r²SCAN DFPT Γ-point phonons with their ground state (12 atoms, 240 k-points): 49 s on 16 vCPUs (AMD EPYC).", "Together these used 25 vCPU-minutes."]}}